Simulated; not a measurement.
{"series": "XPS shifts: perfect cells of amorphous In–Zn oxide (In:Zn = 1:1)", "what_changes": "the cell, or the atom", "about": "These values are gathered from the members' own records, and the series may have further members that aren't given here. A pair of members is compared in the methods that have both. The methods disagree on it if two put it in opposite orders, each by more than any stated margin, and it's otherwise too close to tell if one is within that margin. Signs are counted likewise. A percentage is null where the mean size is within the margin. Agreement between methods doesn't show that they're right.", "quantities": [{"quantity": "the binding energy of O 1s less In 3d's, less the same in crystalline In₂O₃, in eV", "methods_and_checks": ["Plane-wave PAW DFT in VASP 6.6.1, with the potentials In_d, Ga_d_GW, Zn, O and H, at 450 eV, in a periodic amorphous cell of about 72 metal atoms, made self-consistent at the one k-point (¼, ¼, ¼). Each run begins with a rough one in PBEsol, which in a charged cell gives a BRMIX warning, as it starts from neutral atoms. Every run is a single point at a structure that r²SCAN relaxed in our DFT code, in a cell that a learned potential had quenched. r²SCAN and LAK are meta-GGAs, and HSE06 is a screened hybrid. A shift is a core electron's binding energy, as XPS sees it, less its element's mean in the perfect cell. An initial-state shift has no hole, and is that of the depth of r²SCAN's 1s level, for the metals too. A shift with the hole comes from the cost in total energy of taking an electron from one atom's O 1s, In 3d, Ga 2p or Zn 2p shell and out of the cell, while the valence electrons relax, without spin, and the atoms and the other core electrons are held. That cost less the 1s level's depth is set against its mean over eight O, or two atoms of that metal, drawn at random from the perfect cell, and the difference is added to the initial-state shift. So a cell's drawn atoms of one element have the same mean shift in every method, and the methods' agreement on the metals is partly by construction. The crystals were relaxed in r²SCAN in VASP, and then run likewise. In, Ga and Zn count as bonded to O within 2.65, 2.35 and 2.5 Å, and to H within 2.45, 2.2 and 2.25, and H to O within 1.3. An initial-state shift can have the wrong sign beside a defect: in our first 450 or so defects, r²SCAN's hole added 0.4 to 1.0 eV at a hydroxyl, and took 0.3 to 1.0 eV from a metal with trapped electrons, 0.2 ± 0.1 from a hydride's metal and 0.1 ± 0.2 from an O beside a vacancy. Beside a charged defect that was alone, with no free carriers, the shifts would be roughly 0.2 eV higher for each positive charge and lower for each negative one, which can be 100% of them, and that isn't added. The few drawn atoms leave the zero of the shifts with a hole unsure by about 0.04 eV, or 8% of a shift of 0.5 eV. In five defects' cells, a cutoff of 600 eV or four k-points moved r²SCAN's shifts by at most 0.01 eV, or 2% of their mean size. Between gases, such shifts were within about 5% of those of PySCF with all electrons, though each metal had only two or three gases. No larger cell was tried, and no second code has repeated a film. Against hydroxyls' measured O 1s shifts in eight crystalline hydroxides and oxyhydroxides, r²SCAN's were 14% (0.16 eV) off on average, mostly too small, which passes our bar of 25%. LAK's and HSE06's were 12% off. In amorphous InGaZnO₄, ZnGa₂O₄ and ZnAl₂O₄, seven separations of O 1s from a metal's line, less the same in that metal's own oxide, were 92% (0.23 eV) off in r²SCAN, which misses that bar, though the sources themselves scatter by 0.1 to 0.3 eV. The shifts of metal–metal bonds in GaSe and InSe had the right sign and were 33% too small, but are too few for a test. No shift at a vacancy or a hydride was checked."], "members": [{"member": "cell 1", "r²SCAN": 0.03, "LAK": 0.0, "HSE06": -0.01}, {"member": "cell 2", "r²SCAN": -0.14, "LAK": -0.14, "HSE06": -0.16}, {"member": "cell 3", "r²SCAN": 0.04, "LAK": -0.02, "HSE06": -0.03}, {"member": "cell 4", "r²SCAN": -0.08, "LAK": -0.09, "HSE06": -0.14}, {"member": "cell 5", "r²SCAN": -0.02, "LAK": -0.08, "HSE06": -0.07}, {"member": "cell 6", "r²SCAN": -0.06, "LAK": -0.08, "HSE06": -0.09}, {"member": "cell 7", "r²SCAN": -0.1, "LAK": -0.11, "HSE06": -0.11}], "agreement": {"margin": 0.05, "all methods": {"on_each_member's_sign": {"agree": 4, "disagree": 0, "too_close_to_tell": 3}, "on_each_pair's_order": {"agree": 10, "disagree": 0, "too_close_to_tell": 11}}, "LAK against r²SCAN": {"on_each_member's_sign": {"agree": 4, "disagree": 0, "too_close_to_tell": 3}, "on_each_pair's_order": {"agree": 11, "disagree": 0, "too_close_to_tell": 10}, "mean_difference": -0.0271, "mean_absolute_difference_as_percent_of_the_mean_size": 40.4, "mean_absolute_difference_in_changes_between_members_as_percent_of_their_mean_size": 34.9}, "HSE06 against r²SCAN": {"on_each_member's_sign": {"agree": 4, "disagree": 0, "too_close_to_tell": 3}, "on_each_pair's_order": {"agree": 11, "disagree": 0, "too_close_to_tell": 10}, "mean_difference": -0.04, "mean_absolute_difference_as_percent_of_the_mean_size": 59.6, "mean_absolute_difference_in_changes_between_members_as_percent_of_their_mean_size": 32.6}}}, {"quantity": "the binding energy of O 1s less Zn 2p's, less the same in crystalline ZnO, in eV", "methods_and_checks": ["Plane-wave PAW DFT in VASP 6.6.1, with the potentials In_d, Ga_d_GW, Zn, O and H, at 450 eV, in a periodic amorphous cell of about 72 metal atoms, made self-consistent at the one k-point (¼, ¼, ¼). Each run begins with a rough one in PBEsol, which in a charged cell gives a BRMIX warning, as it starts from neutral atoms. Every run is a single point at a structure that r²SCAN relaxed in our DFT code, in a cell that a learned potential had quenched. r²SCAN and LAK are meta-GGAs, and HSE06 is a screened hybrid. A shift is a core electron's binding energy, as XPS sees it, less its element's mean in the perfect cell. An initial-state shift has no hole, and is that of the depth of r²SCAN's 1s level, for the metals too. A shift with the hole comes from the cost in total energy of taking an electron from one atom's O 1s, In 3d, Ga 2p or Zn 2p shell and out of the cell, while the valence electrons relax, without spin, and the atoms and the other core electrons are held. That cost less the 1s level's depth is set against its mean over eight O, or two atoms of that metal, drawn at random from the perfect cell, and the difference is added to the initial-state shift. So a cell's drawn atoms of one element have the same mean shift in every method, and the methods' agreement on the metals is partly by construction. The crystals were relaxed in r²SCAN in VASP, and then run likewise. In, Ga and Zn count as bonded to O within 2.65, 2.35 and 2.5 Å, and to H within 2.45, 2.2 and 2.25, and H to O within 1.3. An initial-state shift can have the wrong sign beside a defect: in our first 450 or so defects, r²SCAN's hole added 0.4 to 1.0 eV at a hydroxyl, and took 0.3 to 1.0 eV from a metal with trapped electrons, 0.2 ± 0.1 from a hydride's metal and 0.1 ± 0.2 from an O beside a vacancy. Beside a charged defect that was alone, with no free carriers, the shifts would be roughly 0.2 eV higher for each positive charge and lower for each negative one, which can be 100% of them, and that isn't added. The few drawn atoms leave the zero of the shifts with a hole unsure by about 0.04 eV, or 8% of a shift of 0.5 eV. In five defects' cells, a cutoff of 600 eV or four k-points moved r²SCAN's shifts by at most 0.01 eV, or 2% of their mean size. Between gases, such shifts were within about 5% of those of PySCF with all electrons, though each metal had only two or three gases. No larger cell was tried, and no second code has repeated a film. Against hydroxyls' measured O 1s shifts in eight crystalline hydroxides and oxyhydroxides, r²SCAN's were 14% (0.16 eV) off on average, mostly too small, which passes our bar of 25%. LAK's and HSE06's were 12% off. In amorphous InGaZnO₄, ZnGa₂O₄ and ZnAl₂O₄, seven separations of O 1s from a metal's line, less the same in that metal's own oxide, were 92% (0.23 eV) off in r²SCAN, which misses that bar, though the sources themselves scatter by 0.1 to 0.3 eV. The shifts of metal–metal bonds in GaSe and InSe had the right sign and were 33% too small, but are too few for a test. No shift at a vacancy or a hydride was checked."], "members": [{"member": "cell 1", "r²SCAN": -0.56, "LAK": -0.55, "HSE06": -0.53}, {"member": "cell 2", "r²SCAN": -0.45, "LAK": -0.44, "HSE06": -0.41}, {"member": "cell 3", "r²SCAN": -0.5, "LAK": -0.52, "HSE06": -0.46}, {"member": "cell 4", "r²SCAN": -0.57, "LAK": -0.58, "HSE06": -0.55}, {"member": "cell 5", "r²SCAN": -0.55, "LAK": -0.53, "HSE06": -0.52}, {"member": "cell 6", "r²SCAN": -0.55, "LAK": -0.59, "HSE06": -0.54}, {"member": "cell 7", "r²SCAN": -0.48, "LAK": -0.47, "HSE06": -0.43}], "agreement": {"margin": 0.05, "all methods": {"on_each_member's_sign": {"agree": 7, "disagree": 0}, "on_each_pair's_order": {"agree": 9, "disagree": 0, "too_close_to_tell": 12}}, "LAK against r²SCAN": {"on_each_member's_sign": {"agree": 7, "disagree": 0}, "on_each_pair's_order": {"agree": 9, "disagree": 0, "too_close_to_tell": 12}, "mean_difference": -0.00286, "mean_absolute_difference_as_percent_of_the_mean_size": 3.3, "mean_absolute_difference_in_changes_between_members_as_percent_of_their_mean_size": 45.6}, "HSE06 against r²SCAN": {"on_each_member's_sign": {"agree": 7, "disagree": 0}, "on_each_pair's_order": {"agree": 10, "disagree": 0, "too_close_to_tell": 11}, "mean_difference": 0.0314, "mean_absolute_difference_as_percent_of_the_mean_size": 6.0, "mean_absolute_difference_in_changes_between_members_as_percent_of_their_mean_size": 29.8}}}, {"quantity": "the In 3d shift of an atom drawn at random, with the hole, in eV", "methods_and_checks": ["Plane-wave PAW DFT in VASP 6.6.1, with the potentials In_d, Ga_d_GW, Zn, O and H, at 450 eV, in a periodic amorphous cell of about 72 metal atoms, made self-consistent at the one k-point (¼, ¼, ¼). Each run begins with a rough one in PBEsol, which in a charged cell gives a BRMIX warning, as it starts from neutral atoms. Every run is a single point at a structure that r²SCAN relaxed in our DFT code, in a cell that a learned potential had quenched. r²SCAN and LAK are meta-GGAs, and HSE06 is a screened hybrid. A shift is a core electron's binding energy, as XPS sees it, less its element's mean in the perfect cell. An initial-state shift has no hole, and is that of the depth of r²SCAN's 1s level, for the metals too. A shift with the hole comes from the cost in total energy of taking an electron from one atom's O 1s, In 3d, Ga 2p or Zn 2p shell and out of the cell, while the valence electrons relax, without spin, and the atoms and the other core electrons are held. That cost less the 1s level's depth is set against its mean over eight O, or two atoms of that metal, drawn at random from the perfect cell, and the difference is added to the initial-state shift. So a cell's drawn atoms of one element have the same mean shift in every method, and the methods' agreement on the metals is partly by construction. The crystals were relaxed in r²SCAN in VASP, and then run likewise. In, Ga and Zn count as bonded to O within 2.65, 2.35 and 2.5 Å, and to H within 2.45, 2.2 and 2.25, and H to O within 1.3. An initial-state shift can have the wrong sign beside a defect: in our first 450 or so defects, r²SCAN's hole added 0.4 to 1.0 eV at a hydroxyl, and took 0.3 to 1.0 eV from a metal with trapped electrons, 0.2 ± 0.1 from a hydride's metal and 0.1 ± 0.2 from an O beside a vacancy. Beside a charged defect that was alone, with no free carriers, the shifts would be roughly 0.2 eV higher for each positive charge and lower for each negative one, which can be 100% of them, and that isn't added. The few drawn atoms leave the zero of the shifts with a hole unsure by about 0.04 eV, or 8% of a shift of 0.5 eV. In five defects' cells, a cutoff of 600 eV or four k-points moved r²SCAN's shifts by at most 0.01 eV, or 2% of their mean size. Between gases, such shifts were within about 5% of those of PySCF with all electrons, though each metal had only two or three gases. No larger cell was tried, and no second code has repeated a film. Against hydroxyls' measured O 1s shifts in eight crystalline hydroxides and oxyhydroxides, r²SCAN's were 14% (0.16 eV) off on average, mostly too small, which passes our bar of 25%. LAK's and HSE06's were 12% off. In amorphous InGaZnO₄, ZnGa₂O₄ and ZnAl₂O₄, seven separations of O 1s from a metal's line, less the same in that metal's own oxide, were 92% (0.23 eV) off in r²SCAN, which misses that bar, though the sources themselves scatter by 0.1 to 0.3 eV. The shifts of metal–metal bonds in GaSe and InSe had the right sign and were 33% too small, but are too few for a test. No shift at a vacancy or a hydride was checked."], "members": [{"member": "cell 1, In 27 (6 O)", "r²SCAN": 0.42, "LAK": 0.44, "HSE06": 0.44}, {"member": "cell 1, In 8 (6 O)", "r²SCAN": -0.16, "LAK": -0.18, "HSE06": -0.18}, {"member": "cell 2, In 30 (6 O)", "r²SCAN": -0.24, "LAK": -0.23, "HSE06": -0.26}, {"member": "cell 2, In 6 (5 O)", "r²SCAN": 0.05, "LAK": 0.04, "HSE06": 0.07}, {"member": "cell 3, In 25 (6 O)", "r²SCAN": 0.62, "LAK": 0.64, "HSE06": 0.63}, {"member": "cell 3, In 9 (6 O)", "r²SCAN": 0.41, "LAK": 0.39, "HSE06": 0.4}, {"member": "cell 4, In 15 (5 O)", "r²SCAN": 0.31, "LAK": 0.3, "HSE06": 0.32}, {"member": "cell 4, In 33 (5 O)", "r²SCAN": 0.04, "LAK": 0.05, "HSE06": 0.02}, {"member": "cell 5, In 12 (5 O)", "r²SCAN": -0.1, "LAK": -0.13, "HSE06": -0.11}, {"member": "cell 5, In 19 (6 O)", "r²SCAN": 0.45, "LAK": 0.48, "HSE06": 0.46}, {"member": "cell 6, In 12 (6 O)", "r²SCAN": -0.07, "LAK": -0.05, "HSE06": -0.07}, {"member": "cell 6, In 5 (5 O)", "r²SCAN": -0.23, "LAK": -0.24, "HSE06": -0.22}, {"member": "cell 7, In 18 (5 O)", "r²SCAN": -0.16, "LAK": -0.15, "HSE06": -0.15}, {"member": "cell 7, In 20 (5 O)", "r²SCAN": -0.26, "LAK": -0.27, "HSE06": -0.27}], "agreement": {"margin": 0.05, "all methods": {"on_each_member's_sign": {"agree": 11, "disagree": 0, "too_close_to_tell": 3}, "on_each_pair's_order": {"agree": 78, "disagree": 0, "too_close_to_tell": 13}}, "LAK against r²SCAN": {"on_each_member's_sign": {"agree": 11, "disagree": 0, "too_close_to_tell": 3}, "on_each_pair's_order": {"agree": 79, "disagree": 0, "too_close_to_tell": 12}, "mean_difference": 0.000714, "mean_absolute_difference_as_percent_of_the_mean_size": 6.5, "mean_absolute_difference_in_changes_between_members_as_percent_of_their_mean_size": 6.2}, "HSE06 against r²SCAN": {"on_each_member's_sign": {"agree": 12, "disagree": 0, "too_close_to_tell": 2}, "on_each_pair's_order": {"agree": 80, "disagree": 0, "too_close_to_tell": 11}, "mean_difference": 0.0, "mean_absolute_difference_as_percent_of_the_mean_size": 5.1, "mean_absolute_difference_in_changes_between_members_as_percent_of_their_mean_size": 4.8}}}, {"quantity": "the O 1s shift of an atom drawn at random, with the hole, in eV", "methods_and_checks": ["Plane-wave PAW DFT in VASP 6.6.1, with the potentials In_d, Ga_d_GW, Zn, O and H, at 450 eV, in a periodic amorphous cell of about 72 metal atoms, made self-consistent at the one k-point (¼, ¼, ¼). Each run begins with a rough one in PBEsol, which in a charged cell gives a BRMIX warning, as it starts from neutral atoms. Every run is a single point at a structure that r²SCAN relaxed in our DFT code, in a cell that a learned potential had quenched. r²SCAN and LAK are meta-GGAs, and HSE06 is a screened hybrid. A shift is a core electron's binding energy, as XPS sees it, less its element's mean in the perfect cell. An initial-state shift has no hole, and is that of the depth of r²SCAN's 1s level, for the metals too. A shift with the hole comes from the cost in total energy of taking an electron from one atom's O 1s, In 3d, Ga 2p or Zn 2p shell and out of the cell, while the valence electrons relax, without spin, and the atoms and the other core electrons are held. That cost less the 1s level's depth is set against its mean over eight O, or two atoms of that metal, drawn at random from the perfect cell, and the difference is added to the initial-state shift. So a cell's drawn atoms of one element have the same mean shift in every method, and the methods' agreement on the metals is partly by construction. The crystals were relaxed in r²SCAN in VASP, and then run likewise. In, Ga and Zn count as bonded to O within 2.65, 2.35 and 2.5 Å, and to H within 2.45, 2.2 and 2.25, and H to O within 1.3. An initial-state shift can have the wrong sign beside a defect: in our first 450 or so defects, r²SCAN's hole added 0.4 to 1.0 eV at a hydroxyl, and took 0.3 to 1.0 eV from a metal with trapped electrons, 0.2 ± 0.1 from a hydride's metal and 0.1 ± 0.2 from an O beside a vacancy. Beside a charged defect that was alone, with no free carriers, the shifts would be roughly 0.2 eV higher for each positive charge and lower for each negative one, which can be 100% of them, and that isn't added. The few drawn atoms leave the zero of the shifts with a hole unsure by about 0.04 eV, or 8% of a shift of 0.5 eV. In five defects' cells, a cutoff of 600 eV or four k-points moved r²SCAN's shifts by at most 0.01 eV, or 2% of their mean size. Between gases, such shifts were within about 5% of those of PySCF with all electrons, though each metal had only two or three gases. No larger cell was tried, and no second code has repeated a film. Against hydroxyls' measured O 1s shifts in eight crystalline hydroxides and oxyhydroxides, r²SCAN's were 14% (0.16 eV) off on average, mostly too small, which passes our bar of 25%. LAK's and HSE06's were 12% off. In amorphous InGaZnO₄, ZnGa₂O₄ and ZnAl₂O₄, seven separations of O 1s from a metal's line, less the same in that metal's own oxide, were 92% (0.23 eV) off in r²SCAN, which misses that bar, though the sources themselves scatter by 0.1 to 0.3 eV. The shifts of metal–metal bonds in GaSe and InSe had the right sign and were 33% too small, but are too few for a test. No shift at a vacancy or a hydride was checked."], "members": [{"member": "cell 1, O 104 (In4)", "r²SCAN": 0.05, "LAK": 0.07, "HSE06": 0.08}, {"member": "cell 1, O 113 (In4)", "r²SCAN": -0.07, "LAK": -0.07, "HSE06": -0.04}, {"member": "cell 1, O 140 (InZn2)", "r²SCAN": -0.17, "LAK": -0.17, "HSE06": -0.19}, {"member": "cell 1, O 144 (In2Zn)", "r²SCAN": -0.09, "LAK": -0.06, "HSE06": -0.07}, {"member": "cell 1, O 74 (In2Zn)", "r²SCAN": -0.31, "LAK": -0.29, "HSE06": -0.33}, {"member": "cell 1, O 76 (In2Zn2)", "r²SCAN": -0.01, "LAK": -0.04, "HSE06": -0.01}, {"member": "cell 1, O 83 (InZn3)", "r²SCAN": 0.41, "LAK": 0.4, "HSE06": 0.41}, {"member": "cell 1, O 96 (In2Zn2)", "r²SCAN": -0.24, "LAK": -0.25, "HSE06": -0.26}, {"member": "cell 2, O 102 (InZn3)", "r²SCAN": -0.31, "LAK": -0.35, "HSE06": -0.36}, {"member": "cell 2, O 108 (In3)", "r²SCAN": 0.14, "LAK": 0.15, "HSE06": 0.17}, {"member": "cell 2, O 113 (In3Zn)", "r²SCAN": -0.37, "LAK": -0.34, "HSE06": -0.38}, {"member": "cell 2, O 132 (In3Zn)", "r²SCAN": -0.11, "LAK": -0.13, "HSE06": -0.1}, {"member": "cell 2, O 152 (In3Zn)", "r²SCAN": 0.36, "LAK": 0.37, "HSE06": 0.4}, {"member": "cell 2, O 80 (In2Zn2)", "r²SCAN": 0.17, "LAK": 0.16, "HSE06": 0.15}, {"member": "cell 2, O 83 (In4)", "r²SCAN": -0.19, "LAK": -0.17, "HSE06": -0.18}, {"member": "cell 2, O 96 (In4)", "r²SCAN": -0.39, "LAK": -0.39, "HSE06": -0.39}, {"member": "cell 3, O 101 (In2Zn2)", "r²SCAN": 0.49, "LAK": 0.5, "HSE06": 0.51}, {"member": "cell 3, O 120 (In2Zn2)", "r²SCAN": -0.16, "LAK": -0.16, "HSE06": -0.17}, {"member": "cell 3, O 139 (In3Zn)", "r²SCAN": -0.07, "LAK": -0.05, "HSE06": -0.05}, {"member": "cell 3, O 72 (In3Zn)", "r²SCAN": 0.22, "LAK": 0.23, "HSE06": 0.25}, {"member": "cell 3, O 89 (InZn3)", "r²SCAN": -0.11, "LAK": -0.13, "HSE06": -0.13}, {"member": "cell 3, O 94 (In3Zn)", "r²SCAN": -0.13, "LAK": -0.14, "HSE06": -0.13}, {"member": "cell 3, O 95 (InZn3)", "r²SCAN": -0.15, "LAK": -0.17, "HSE06": -0.18}, {"member": "cell 3, O 97 (In2Zn2)", "r²SCAN": -0.06, "LAK": -0.05, "HSE06": -0.07}, {"member": "cell 4, O 123 (In3Zn)", "r²SCAN": -0.34, "LAK": -0.32, "HSE06": -0.35}, {"member": "cell 4, O 128 (In2Zn2)", "r²SCAN": 0.08, "LAK": 0.07, "HSE06": 0.08}, {"member": "cell 4, O 132 (In2Zn2)", "r²SCAN": 0.47, "LAK": 0.46, "HSE06": 0.49}, {"member": "cell 4, O 148 (In3Zn2)", "r²SCAN": -0.21, "LAK": -0.19, "HSE06": -0.2}, {"member": "cell 4, O 157 (In2Zn2)", "r²SCAN": 0.4, "LAK": 0.41, "HSE06": 0.42}, {"member": "cell 4, O 160 (In2Zn2)", "r²SCAN": 0.46, "LAK": 0.43, "HSE06": 0.46}, {"member": "cell 4, O 72 (In3Zn)", "r²SCAN": -0.37, "LAK": -0.36, "HSE06": -0.39}, {"member": "cell 4, O 77 (In3Zn)", "r²SCAN": -0.34, "LAK": -0.36, "HSE06": -0.36}, {"member": "cell 5, O 112 (Zn4)", "r²SCAN": -0.44, "LAK": -0.49, "HSE06": -0.51}, {"member": "cell 5, O 114 (In3Zn)", "r²SCAN": -0.01, "LAK": 0.01, "HSE06": 0.0}, {"member": "cell 5, O 130 (In2Zn2)", "r²SCAN": 0.15, "LAK": 0.15, "HSE06": 0.16}, {"member": "cell 5, O 135 (In4)", "r²SCAN": 0.09, "LAK": 0.12, "HSE06": 0.13}, {"member": "cell 5, O 142 (In2Zn2)", "r²SCAN": -0.03, "LAK": -0.03, "HSE06": -0.03}, {"member": "cell 5, O 154 (In2Zn2)", "r²SCAN": -0.09, "LAK": -0.08, "HSE06": -0.08}, {"member": "cell 5, O 80 (InZn3)", "r²SCAN": 0.1, "LAK": 0.08, "HSE06": 0.08}, {"member": "cell 5, O 91 (In4)", "r²SCAN": -0.17, "LAK": -0.16, "HSE06": -0.15}, {"member": "cell 6, O 103 (In2Zn2)", "r²SCAN": 0.41, "LAK": 0.42, "HSE06": 0.43}, {"member": "cell 6, O 112 (InZn3)", "r²SCAN": -0.01, "LAK": 0.01, "HSE06": -0.01}, {"member": "cell 6, O 135 (InZn3)", "r²SCAN": -0.2, "LAK": -0.21, "HSE06": -0.23}, {"member": "cell 6, O 141 (In2Zn2)", "r²SCAN": -0.26, "LAK": -0.24, "HSE06": -0.27}, {"member": "cell 6, O 76 (In3Zn)", "r²SCAN": 0.34, "LAK": 0.36, "HSE06": 0.38}, {"member": "cell 6, O 79 (In2Zn2)", "r²SCAN": -0.13, "LAK": -0.14, "HSE06": -0.14}, {"member": "cell 6, O 81 (In2Zn2)", "r²SCAN": 0.24, "LAK": 0.22, "HSE06": 0.24}, {"member": "cell 6, O 93 (In3Zn2)", "r²SCAN": -0.17, "LAK": -0.18, "HSE06": -0.16}, {"member": "cell 7, O 102 (InZn3)", "r²SCAN": 0.08, "LAK": 0.04, "HSE06": 0.03}, {"member": "cell 7, O 124 (In3Zn)", "r²SCAN": -0.11, "LAK": -0.11, "HSE06": -0.11}, {"member": "cell 7, O 135 (In3)", "r²SCAN": 0.04, "LAK": 0.06, "HSE06": 0.06}, {"member": "cell 7, O 136 (In2Zn2)", "r²SCAN": 0.41, "LAK": 0.4, "HSE06": 0.41}, {"member": "cell 7, O 140 (In3Zn)", "r²SCAN": 0.25, "LAK": 0.26, "HSE06": 0.28}, {"member": "cell 7, O 142 (In2Zn2)", "r²SCAN": -0.21, "LAK": -0.23, "HSE06": -0.24}, {"member": "cell 7, O 153 (In2Zn)", "r²SCAN": -0.3, "LAK": -0.28, "HSE06": -0.29}, {"member": "cell 7, O 156 (In2Zn2)", "r²SCAN": 0.37, "LAK": 0.38, "HSE06": 0.39}], "agreement": {"margin": 0.05, "all methods": {"on_each_member's_sign": {"agree": 46, "disagree": 0, "too_close_to_tell": 10}, "on_each_pair's_order": {"agree": 1312, "disagree": 0, "too_close_to_tell": 228}}, "LAK against r²SCAN": {"on_each_member's_sign": {"agree": 47, "disagree": 0, "too_close_to_tell": 9}, "on_each_pair's_order": {"agree": 1319, "disagree": 0, "too_close_to_tell": 221}, "mean_difference": 0.000357, "mean_absolute_difference_as_percent_of_the_mean_size": 7.3, "mean_absolute_difference_in_changes_between_members_as_percent_of_their_mean_size": 7.3}, "HSE06 against r²SCAN": {"on_each_member's_sign": {"agree": 47, "disagree": 0, "too_close_to_tell": 9}, "on_each_pair's_order": {"agree": 1324, "disagree": 0, "too_close_to_tell": 216}, "mean_difference": 0.000893, "mean_absolute_difference_as_percent_of_the_mean_size": 8.4, "mean_absolute_difference_in_changes_between_members_as_percent_of_their_mean_size": 8.9}}}, {"quantity": "the Zn 2p shift of an atom drawn at random, with the hole, in eV", "methods_and_checks": ["Plane-wave PAW DFT in VASP 6.6.1, with the potentials In_d, Ga_d_GW, Zn, O and H, at 450 eV, in a periodic amorphous cell of about 72 metal atoms, made self-consistent at the one k-point (¼, ¼, ¼). Each run begins with a rough one in PBEsol, which in a charged cell gives a BRMIX warning, as it starts from neutral atoms. Every run is a single point at a structure that r²SCAN relaxed in our DFT code, in a cell that a learned potential had quenched. r²SCAN and LAK are meta-GGAs, and HSE06 is a screened hybrid. A shift is a core electron's binding energy, as XPS sees it, less its element's mean in the perfect cell. An initial-state shift has no hole, and is that of the depth of r²SCAN's 1s level, for the metals too. A shift with the hole comes from the cost in total energy of taking an electron from one atom's O 1s, In 3d, Ga 2p or Zn 2p shell and out of the cell, while the valence electrons relax, without spin, and the atoms and the other core electrons are held. That cost less the 1s level's depth is set against its mean over eight O, or two atoms of that metal, drawn at random from the perfect cell, and the difference is added to the initial-state shift. So a cell's drawn atoms of one element have the same mean shift in every method, and the methods' agreement on the metals is partly by construction. The crystals were relaxed in r²SCAN in VASP, and then run likewise. In, Ga and Zn count as bonded to O within 2.65, 2.35 and 2.5 Å, and to H within 2.45, 2.2 and 2.25, and H to O within 1.3. An initial-state shift can have the wrong sign beside a defect: in our first 450 or so defects, r²SCAN's hole added 0.4 to 1.0 eV at a hydroxyl, and took 0.3 to 1.0 eV from a metal with trapped electrons, 0.2 ± 0.1 from a hydride's metal and 0.1 ± 0.2 from an O beside a vacancy. Beside a charged defect that was alone, with no free carriers, the shifts would be roughly 0.2 eV higher for each positive charge and lower for each negative one, which can be 100% of them, and that isn't added. The few drawn atoms leave the zero of the shifts with a hole unsure by about 0.04 eV, or 8% of a shift of 0.5 eV. In five defects' cells, a cutoff of 600 eV or four k-points moved r²SCAN's shifts by at most 0.01 eV, or 2% of their mean size. Between gases, such shifts were within about 5% of those of PySCF with all electrons, though each metal had only two or three gases. No larger cell was tried, and no second code has repeated a film. Against hydroxyls' measured O 1s shifts in eight crystalline hydroxides and oxyhydroxides, r²SCAN's were 14% (0.16 eV) off on average, mostly too small, which passes our bar of 25%. LAK's and HSE06's were 12% off. In amorphous InGaZnO₄, ZnGa₂O₄ and ZnAl₂O₄, seven separations of O 1s from a metal's line, less the same in that metal's own oxide, were 92% (0.23 eV) off in r²SCAN, which misses that bar, though the sources themselves scatter by 0.1 to 0.3 eV. The shifts of metal–metal bonds in GaSe and InSe had the right sign and were 33% too small, but are too few for a test. No shift at a vacancy or a hydride was checked."], "members": [{"member": "cell 1, Zn 47 (4 O)", "r²SCAN": -0.31, "LAK": -0.32, "HSE06": -0.32}, {"member": "cell 1, Zn 64 (4 O)", "r²SCAN": 0.24, "LAK": 0.25, "HSE06": 0.25}, {"member": "cell 2, Zn 45 (4 O)", "r²SCAN": 0.26, "LAK": 0.26, "HSE06": 0.25}, {"member": "cell 2, Zn 50 (4 O)", "r²SCAN": 0.32, "LAK": 0.33, "HSE06": 0.33}, {"member": "cell 3, Zn 41 (5 O)", "r²SCAN": -0.08, "LAK": -0.08, "HSE06": -0.08}, {"member": "cell 3, Zn 62 (4 O)", "r²SCAN": -0.03, "LAK": -0.03, "HSE06": -0.03}, {"member": "cell 4, Zn 39 (4 O)", "r²SCAN": 0.17, "LAK": 0.19, "HSE06": 0.19}, {"member": "cell 4, Zn 48 (4 O)", "r²SCAN": -0.13, "LAK": -0.14, "HSE06": -0.14}, {"member": "cell 5, Zn 46 (4 O)", "r²SCAN": -0.23, "LAK": -0.25, "HSE06": -0.23}, {"member": "cell 5, Zn 71 (4 O)", "r²SCAN": -0.17, "LAK": -0.16, "HSE06": -0.17}, {"member": "cell 6, Zn 43 (4 O)", "r²SCAN": 0.42, "LAK": 0.43, "HSE06": 0.41}, {"member": "cell 6, Zn 61 (4 O)", "r²SCAN": 0.23, "LAK": 0.22, "HSE06": 0.24}, {"member": "cell 7, Zn 41 (4 O)", "r²SCAN": -0.02, "LAK": -0.02, "HSE06": -0.02}, {"member": "cell 7, Zn 67 (4 O)", "r²SCAN": -0.07, "LAK": -0.06, "HSE06": -0.07}], "agreement": {"margin": 0.05, "all methods": {"on_each_member's_sign": {"agree": 12, "disagree": 0, "too_close_to_tell": 2}, "on_each_pair's_order": {"agree": 80, "disagree": 0, "too_close_to_tell": 11}}, "LAK against r²SCAN": {"on_each_member's_sign": {"agree": 12, "disagree": 0, "too_close_to_tell": 2}, "on_each_pair's_order": {"agree": 80, "disagree": 0, "too_close_to_tell": 11}, "mean_difference": 0.00143, "mean_absolute_difference_as_percent_of_the_mean_size": 4.5, "mean_absolute_difference_in_changes_between_members_as_percent_of_their_mean_size": 4.7}, "HSE06 against r²SCAN": {"on_each_member's_sign": {"agree": 12, "disagree": 0, "too_close_to_tell": 2}, "on_each_pair's_order": {"agree": 80, "disagree": 0, "too_close_to_tell": 11}, "mean_difference": 0.000714, "mean_absolute_difference_as_percent_of_the_mean_size": 3.4, "mean_absolute_difference_in_changes_between_members_as_percent_of_their_mean_size": 3.8}}}]}